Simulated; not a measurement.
{"formula": "NaBa2LaS4", "space_group": "P2/m", "property": "relaxed structure and formation energy", "method": {"name": "r²SCAN+rVV10", "program": "dft"}, "notes": ["A learned potential took the relaxation's first steps, and DFT finished it. No distortion of lower symmetry was looked for, except any that an order of spins or orbitals brings, so the crystal may be unstable against one.", "The hull is built from a list of measured and predicted phases of these elements, in the same method. Most of those were relaxed by a learned potential and then loosely by DFT, which in a few left the potential's cell as it was.", "A label such as Ba1 counts that element's sites, in the structure's order.", "Our list of phases has no other structure of this formula, so none was compared.", "The gap in r²SCAN+rVV10 is typically 20 to 30% too narrow, by our tests."], "values": {"formation_energy_eV_per_atom": -2.239, "energy_above_hull_meV_per_atom": 51, "cohesive_energy_eV_per_atom": 5.0, "band_gap_eV": 1.89, "gap_is_direct": false, "least_direct_gap_eV": 1.91, "density_g_per_cm3": 4.08, "volume_Å3_per_atom": 28.76, "magnetic_order": "none", "dimensions_of_bonding": 3, "is_polar": false, "nearest_neighbours_Å": {"La–S": 2.89, "Na–S": 2.97, "Ba–S": 3.11}, "neighbours": {"Na": "6 S (2 at 2.97 and 4 at 3.05 Å) [NaS₆ octahedron, angles 85 to 95°]", "Ba1": "6 S (2 at 3.18 and 4 at 3.20 Å) [BaS₆ octahedron, angles 86 to 94°]", "Ba2": "6 S at 3.11 Å [BaS₆ octahedron, angles 85 to 95°]", "La": "6 S (2 at 2.89 and 4 at 2.97 Å) [LaS₆ octahedron, angles 85 to 95°]", "S1": "2 La at 2.97 Å, 1 Na at 2.97 Å and 3 Ba (1 at 3.11 and 2 at 3.20 Å)", "S2": "1 La at 2.89 Å, 2 Na at 3.05 Å and 3 Ba (2 at 3.11 and 1 at 3.18 Å)"}, "lowest_mixture_of_other_formulas": [{"formula": "BaS", "space_group": "Fm-3m", "share_of_atoms": 0.5, "formation_energy_eV_per_atom": -2.448, "structure_is_from": "the Materials Project"}, {"formula": "NaLaS2", "space_group": "R-3m", "share_of_atoms": 0.5, "formation_energy_eV_per_atom": -2.132, "structure_is_from": "the Materials Project"}], "energy_above_that_mixture_meV_per_atom": 51}, "structure": {"cell": {"a": 7.427, "b": 4.364, "c": 7.501, "beta": 108.83}, "sites": [["Na", "1a", 0, 0, 0], ["Ba", "1f", 0, 0.5, 0.5], ["Ba", "1g", 0.5, 0, 0.5], ["La", "1e", 0.5, 0.5, 0], ["S", "2m", 0.2631, 0, 0.774], ["S", "2n", 0.2572, 0.5, 0.233]], "relaxed_in": "r²SCAN+rVV10", "before_relaxation": {"source": "a calculated one from the Alexandria database", "space_group": "P2/m", "cell": {"a": 7.513, "b": 4.401, "c": 7.548, "beta": 108.82}, "sites": [["Na", "1a", 0, 0, 0], ["Ba", "1f", 0, 0.5, 0.5], ["Ba", "1g", 0.5, 0, 0.5], ["La", "1e", 0.5, 0.5, 0], ["S", "2m", 0.265, 0, 0.7748], ["S", "2n", 0.2596, 0.5, 0.2326]]}}, "notes_on_the_results": {"notes": ["Through its 6 S, Na shares edges with 2 Na, 6 Ba and 4 La, and corners with 6 Ba. Through its 6 S, Ba1 shares edges with 4 Na, 6 Ba and 2 La, and corners with 6 La. Through its 6 S, Ba2 shares edges with 2 Na, 6 Ba and 4 La, and corners with 6 Na. Through its 6 S, La shares edges with 4 Na, 6 Ba and 2 La, and corners with 6 Ba.", "The formation energy is relative to bcc Na, bcc Ba, double hcp La and orthorhombic S₈.", "No moments survive from a start with parallel spins.", "The band gap is indirect, from a point near k = (0, 0.14, 0) to Γ. At their nearest, the two edges' k-points lie 0.21 Å⁻¹ apart. The least direct gap lies at Γ. Here k is in the reciprocal axes of the conventional cell."], "on_the_method": {"known_error": "On compounds with a large volume per atom in our tests, it missed measured formation enthalpies by 0.06 eV per atom and volumes by 1.7% on average. Its competing phases and elements may have used any of our builds. Put on one zero, their energies agreed within 0.13 meV per atom in nine of ten, but about one magnetic run in fifty ended in another state."}}, "run_times": {"relaxation_and_ground_state": ["The learned potential PET-MAD, first guess at the structure, which DFT may not use (8 atoms): 10 s on 4 vCPUs (AMD EPYC).", "r²SCAN+rVV10 single point, 2 runs (8 atoms): 15 s (168 k-points) and 20 s (48 k-points, spin-polarised) on 4 vCPUs (Intel Xeon).", "r²SCAN+rVV10 relaxation (8 atoms, 48 k-points, 4 steps): 9 s on 16 vCPUs (Intel Xeon).", "r²SCAN+rVV10 single point with band energies (8 atoms, 48 k-points, bands at 109 k-points): 9 s on 16 vCPUs (Intel Xeon).", "r²SCAN+rVV10 single point with band energies (8 atoms, 48 k-points, bands at 46 k-points): 14 s on 4 vCPUs (Intel Xeon).", "Together these used 8.7 vCPU-minutes."]}}